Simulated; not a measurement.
{"formula": "Ce4Ga2O4S5", "space_group": "P1", "property": "band gap", "method": {"name": "HSE06, without phonons or spin–orbit coupling", "program": "dft", "known_error": "We have no test on such magnets, and in our tests on 44 magnetic insulators of 3d metals HSE06 missed the measured gap by 0.7 eV on average."}, "notes": ["The least direct gap is taken within one spin.", "HSE06's band edges were sought on its k-mesh, at points where the ground state's bands lie at or near their edges, and where its own levels pointed to a narrower gap. So a place that symmetry doesn't fix is usually taken from those bands, and is only rough.", "Coordinates of k are in the reciprocal axes of the conventional cell.", "The remaining notes are on the crystal's structure and ground state.", "r²SCAN leaves the 4f electron of trivalent Ce at the Fermi level, which can make an insulator a metal. A partly filled 4f shell has several states in r²SCAN, and a calculation can end in one that is up to 0.1 eV per atom above the lowest.", "r²SCAN can give a metal moments that are too large, or that the real one lacks, and can choose the wrong order."], "caution": "The crystal's structure or ground state is in some doubt; see the notes after the results.", "structure": {"cell": {"a": 3.897, "b": 7.871, "c": 9.594, "alpha": 101.66, "beta": 101.71, "gamma": 90.27}, "sites": [["Ce", "1a", 0, 0, 0], ["Ce", "1a", 0.0035, 0.4969, 0.0076], ["Ce", "1a", 0.3655, 0.6772, 0.7259], ["Ce", "1a", 0.3683, 0.1862, 0.7269], ["Ga", "1a", 0.0199, 0.2522, 0.366], ["Ga", "1a", 0.6859, 0.7333, 0.365], ["O", "1a", 0.433, 0.9611, 0.8609], ["O", "1a", 0.439, 0.4652, 0.8702], ["O", "1a", 0.9339, 0.7133, 0.8647], ["O", "1a", 0.9367, 0.2133, 0.8652], ["S", "1a", 0.1787, 0.5707, 0.3626], ["S", "1a", 0.5764, 0.2705, 0.1446], ["S", "1a", 0.5711, 0.7973, 0.1448], ["S", "1a", 0.7909, 0.9064, 0.5844], ["S", "1a", 0.7961, 0.3863, 0.5872]], "relaxed_in": "r²SCAN", "starting_structure": "a calculated one from the Materials Project"}, "values": {"band_gap_eV": 0.18, "gap_type": "indirect", "valence_top_at": "zone-boundary point k = (0, 0.5, −0.5)", "conduction_bottom_at": "zone-boundary point k = (0.5, 0.5, −0.5)", "least_direct_gap_eV": 0.27, "least_direct_gap_at": "near k = (0.49, 0.38, −0.23)", "sizes_of_the_largest_moments_within_atomic_spheres_μB": {"Ce": 0.88, "Ga": 0.14, "S": 0.12}}, "ground_state": {"method": "r²SCAN", "program": "dft", "energy_above_hull_meV_per_atom": 43, "band_gap_eV": 0.0, "magnetic_order": "ferromagnetic", "kind_of_order_is_decided_in_this_method": false}, "notes_on_the_results": {"notes": ["Both edges belong to the majority spin.", "The remaining notes are on the crystal's structure and ground state.", "The magnetic order is undecided, since the lowest states are too close to rank with confidence."]}, "run_times": {"this_property": ["HSE06 single point with band energies, 5 runs (15 atoms, 63 k-points, spin-polarised): from 82 min (bands at 12 k-points) to 4.0 h (bands at 15 k-points) on 32 vCPUs, summing to 15 h.", "PBEsol+U single point, with its SCF unconverged, 2 runs (15 atoms, 12 k-points, spin-polarised): 10 to 17 min each on 4 vCPUs (Intel Xeon).", "PBEsol+U single point (15 atoms, 12 k-points, spin-polarised): 6.8 min on 16 vCPUs (Intel Xeon).", "PBEsol+U single point (15 atoms, 12 k-points, spin-polarised): 51 s on 4 vCPUs (Intel Xeon).", "PBEsol+U search for the lowest filling of the orbitals (15 atoms, 12 k-points, spin-polarised, light settings): 20 min on 4 vCPUs (Intel Xeon).", "Together these used 499 vCPU-hours."]}}